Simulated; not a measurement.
{"formula": "Ba2YCu4O8", "space_group": "Cmmm", "property": "the elastic constants, and the bulk, shear and Young's moduli", "method": {"name": "small strains, starting from the crystal as relaxed in RPBE", "program": "our DFT code", "run_in": "RPBE", "as_run": ["Our DFT code strained the relaxed crystal, in RPBE."], "in_general": "The cell is strained slightly along each independent direction, its atoms are relaxed, and the elastic constants are read from the stresses, in the ground state's own method and magnetic order. The moduli are Hill's means for a dense polycrystal at 0 K. They say how a perfect crystal gives at first, and nothing of when it yields or breaks. Our DFT code, VASP or ABINIT gives the forces and stresses, and our own scripts fit the constants to them. Outside our DFT code they also relax the atoms, and they correct VASP's stress for its cutoff."}, "notes": ["Our DFT code strained the relaxed crystal, in RPBE."], "caution": "Some of these results are doubtful; see the notes after them.", "values": {"bulk_modulus_in_GPa": null, "shear_modulus_in_GPa": null, "Young's_modulus_in_GPa": null}, "structure": {"cell": {"a": 3.92, "b": 28.13, "c": 3.924}, "sites": [["Ba", "4i", 0, 0.1353, 0], ["Y", "2a", 0, 0, 0], ["Cu", "4j", 0, 0.2869, 0.5], ["Cu", "4j", 0, 0.4402, 0.5], ["O", "4i", 0, 0.4485, 0], ["O", "4j", 0, 0.0511, 0.5], ["O", "4j", 0, 0.2191, 0.5], ["O", "4j", 0, 0.353, 0.5]], "relaxed_in": "RPBE", "starting_structure": "a measured one from the Crystallography Open Database"}, "notes_on_the_results": {"notes": ["Stiffness: no reliable result. A strain moves atoms by up to 0.15 Å, and the stresses aren't linear in the strain, so they give no reliable elastic constants. With strains of half the size, the fit gives a shear modulus of 23.4 GPa, against 28.6. An equal strain along every axis, which keeps the symmetry, gives a bulk modulus of 92.9 GPa, and the fitted constants give 93.3 for that strain.", "A linear fit to the stresses all the same gives, in GPa, C₁₁ = 217, C₁₂ = 59.2, C₁₃ = 90.3, C₂₂ = 95.2, C₂₃ = 37.3, C₃₃ = 154, C₄₄ = 4.7, C₅₅ = 62.5, C₆₆ = 42.8 (atoms relaxed under strains of about 2%, x along a and y in the plane of a and b). Hill's mean of those gives a bulk modulus of 84.5 GPa and a shear modulus of 28.6 GPa. These numbers may be far off, and don't count as results."]}, "run_times": {"this_calculation": ["Our DFT code, RPBE relaxation in a fixed cell for the elastic constants, 15 runs (15 atoms, 15×15×15 k-mesh): from 3.0 min (6 steps) to 14 min (8 steps) on 16 vCPUs, summing to 1.9 h.", "Our DFT code, RPBE single point for the elastic constants (15 atoms, 15×15×15 k-mesh): 56 s on 16 vCPUs (Intel Xeon).", "Together these used 31 vCPU-hours."]}}